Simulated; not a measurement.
{"formula": "SrInSnBi", "space_group": "Pmmm", "property": "Mössbauer parameters", "of": {"nucleus": "119Sn"}, "method": {"name": "r²SCAN+rVV10", "program": "dft", "known_error": "In our tests its isomer shifts missed 27 measured ones by 0.12 mm/s on average, and its splittings were typically a quarter off, and too large for tin(II)."}, "notes": ["The parameters are for atoms at rest. Velocities are for the γ ray of 23.87 keV. The splitting has the sign of eQVzz, for the excited level's tabulated quadrupole moment Q of −132 mb (Stone, IAEA, INDC(NDS)-0833, 2021).", "The isomer shift is against CaSnO₃ or SnO₂, from the density at the nucleus by a straight line that is fitted to the measured shifts of 27 sites. How well it ranks similar crystals hasn't been tested.", "Spin–orbit coupling is left out, which can move the gradients at and beside In, Sn and Bi. In our tests it moved some heavy elements' by next to nothing, and Bi's in Bi₂Se₃ by over half.", "Where the asymmetry is near 1, the signs and Vzz's axis say little."], "values": {"sites": {"Sn": {"isomer_shift_mm_per_s": 2.65, "quadrupole_splitting_mm_per_s": 1.51, "Vzz_1e21_V_per_m2": -16.5, "asymmetry": 0.82, "Vzz_axis": "along b"}}}, "structure": {"cell": {"a": 4.821, "b": 4.889, "c": 4.976}, "sites": [["Sr", "1a", 0, 0, 0], ["In", "1d", 0.5, 0, 0.5], ["Sn", "1g", 0, 0.5, 0.5], ["Bi", "1f", 0.5, 0.5, 0]], "relaxed_in": "r²SCAN+rVV10", "starting_structure": "a calculated one from the Alexandria database"}, "ground_state": {"method": "r²SCAN+rVV10", "program": "dft", "energy_above_hull_meV_per_atom": 79, "magnetic_order": "none"}, "notes_on_the_results": {"notes": ["By Löwdin's projections, Sn's valence shell holds 1.53 s and 2.43 p electrons, of which the p orbital along the axis of Vzz holds 0.93 electrons, and the two across it 0.75 each on average. These counts move charge from anions to cations, so they compare only between sites with like neighbours, and to about 0.03 electron. In our tests an imbalance of under 0.2 electron followed the gradient poorly. In a few test crystals an s electron was worth about +3.6 mm/s of shift, and a p electron −0.4."]}, "run_times": {"this_property": ["r²SCAN+rVV10 single point with electric field gradients, 2 runs (4 atoms): 14 s (3,380 k-points) and 27 s (8,670 k-points) on 16 vCPUs (AMD EPYC).", "r²SCAN+rVV10 single point (4 atoms, 1,800 k-points): 11 s on 16 vCPUs (AMD EPYC).", "Together these used 14 vCPU-minutes."]}}